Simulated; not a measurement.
{"formula": "AgPdCl2F4", "space_group": "P-1", "property": "magnetic ordering temperature, exchange couplings and magnons", "method": {"name": "r²SCAN linear response, with a classical Monte Carlo", "program": "The DFT code and UppASD 6.0.2"}, "notes": ["These values belong to the calculated collinear order, which may well not be the real one, and another order would have others.", "The spins are turned slightly, with all the electrons free to relax, and the energy is mapped on E = −Σ J e·e over pairs of unit vectors, so a positive J favours parallel spins.", "The Curie–Weiss temperature is much rougher than an ordering temperature, and can have the wrong sign where couplings compete.", "A coupling's neighbours are the number of such pairs that an atom of its first site has, on average.", "The remaining notes are on the crystal's structure and ground state.", "Without a U, r²SCAN can turn an insulating oxide or halide with moments into a metal.", "r²SCAN can give a metal moments that are too large, or that the real one lacks, and can choose the wrong order."], "caution": "Some of these results are doubtful; see the notes after them.", "structure": {"cell": {"a": 4.936, "b": 5.618, "c": 5.629, "alpha": 69.83, "beta": 64.78, "gamma": 68.21}, "sites": [["Ag", "1a", 0, 0, 0], ["Pd", "1h", 0.5, 0.5, 0.5], ["Cl", "2i", 0.5026, 0.7492, 0.75], ["F", "2i", 0.1825, 0.3553, 0.806], ["F", "2i", 0.1928, 0.7848, 0.3709]], "relaxed_in": "r²SCAN", "starting_structure": "a calculated one, made by putting other elements into a structure from the Materials Project or the Crystallography Open Database and relaxing it with the learned potential PET-OMat"}, "values": {"curie_temperature_K": 30, "mean_field_temperature_K": 38, "curie_weiss_temperature_K": 38, "model_keeps_the_order": true, "magnon_bandwidth_meV": 29, "spin_wave_stiffness_meV_Å2": 102, "exchange_stiffness_pJ_per_m": 0.31, "mean_spins_with_what_they_induce_μB": {"Ag": 0.98}, "chief_couplings": [{"pair": "Ag–Ag", "distance_Å": 4.94, "neighbours": 2, "J_meV": 0.47}, {"pair": "Ag–Ag", "distance_Å": 5.62, "neighbours": 2, "J_meV": 0.88}, {"pair": "Ag–Ag", "distance_Å": 5.62, "neighbours": 2, "J_meV": 0.39}, {"pair": "Ag–Ag", "distance_Å": 5.69, "neighbours": 2, "J_meV": 0.99}, {"pair": "Ag–Ag", "distance_Å": 5.95, "neighbours": 2, "J_meV": 0.16}, {"pair": "Ag–Ag", "distance_Å": 6.44, "neighbours": 2, "J_meV": 0.57}, {"pair": "Ag–Ag", "distance_Å": 7.92, "neighbours": 2, "J_meV": 1.37}, {"pair": "Ag–Ag", "distance_Å": 8.3, "neighbours": 2, "J_meV": 0.29}]}, "ground_state": {"method": "r²SCAN", "program": "dft", "energy_above_hull_meV_per_atom": 34, "magnetic_order": "ferromagnetic", "kind_of_order_is_decided_in_this_method": false}, "notes_on_the_results": {"notes": ["An oxide or a halide without a gap is often a false metal, whose couplings can be far from the real crystal's.", "In this calculation it is a metal. The moment on Cl (0.19 μB) counts as induced, and not as a spin. Induced moments are by Hirshfeld's partitioning. Divalent silver is like divalent copper, for which KCuF₃ came out over four times too warm, and it has hardly been tested here.", "All of one atom's couplings add up to: Ag +9.87 meV. The model fades them out between 12 and 24 Å, and each sum is of the faded ones, though the chief couplings are given whole.", "In the model this order is stable against every small turn, so no spiral, canting or other order lies lower.", "Moments this small change their size as they turn, which the model leaves out, so the temperatures may be wrong by a factor of two or more.", "The magnons are from linear spin-wave theory without anisotropy. Their stiffness is the geometric mean of three principal values that run from 51 to 250 meV Å². The higher magnons would be broadened by the electrons' spin flips. The model holds these small moments at a fixed size, so its magnons may be far off.", "The response is on a k-mesh of 720 points, with a smearing of 0.1 eV.", "A metal's distant couplings converge slowly. In our test on 142 metals of up to 16 atoms, by the force theorem, a k-mesh 1.5 times as fine, with the couplings faded out by 36 Å, changed the mean-field temperature by a median 1%. It changed those stiffnesses and magnon speeds that we would give as values by a median 3%, and one in ten by over 14%, and it reversed the order's stability against small turns in 9 of the metals.", "The remaining notes are on the crystal's structure and ground state.", "The magnetic order is undecided, since the lowest states are too close to rank with confidence."]}, "run_times": {"this_property": ["r²SCAN single point (8 atoms, 144 k-points, spin-polarised, light settings): 17 s on 4 vCPUs (Intel Xeon).", "r²SCAN single point with exchange couplings (8 atoms, 720 k-points, spin-polarised): 8.6 min on 8 vCPUs (Intel Xeon).", "UppASD, classical Heisenberg Monte Carlo temperature scan with the model's ground state and spin waves (1 spin and 225 couplings per cell, supercells of some thousands of spins): 2.7 min on 2 vCPUs (AMD EPYC).", "Together these used 75 vCPU-minutes."]}}